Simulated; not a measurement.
{"kind": "a ferroelectric domain wall's energy and its barrier to moving", "material": "HfO₂", "phase": "the polar orthorhombic phase (Pca2₁), with its long axis a, its polar and spacer layers of oxygen stacked along b, and its polar axis c. Its non-polar parent is taken as the cubic fluorite", "condition": "a bulk crystal strained across its polar axis, by −3% along a and 0% along b, with c relaxed, as in a film", "wall": "180° wall on (010), with the tetragonal pattern reversed and the polar layers in register, which is locally Pbca", "domains": "B is A under the operation (a,b,−c) about a cation's site of the cubic fluorite. The tetragonal pattern is the oxygen columns' alternating shift along a.", "route": "As the wall moves, the threefold oxygens pass through the cations' plane, into the next tetrahedron along c. A layer that is half switched shears towards the monoclinic phase, and isn't counted as a form of this wall.", "method": "Plane-wave PAW DFT at 0 K, with no applied field and no zero-point energy, in our DFT code, whose builds are named with the runs below. The main method is r²SCAN+rVV10, on whose forces the structures were relaxed. The periodic cell has 132 sites and two walls, and is 55 Å long. Its first two vectors are the single domain's, and its third was free, under that domain's own stress, so that the energies are enthalpies. The two domains were joined at a plane and relaxed, from 1 start. The learned potential PET-MAD then relaxed 15 shaken or shifted copies of one wall, and found no other low form that passed our tests, which bar a sheared one. The step is a climbing elastic band of 9 images, on which one wall moves by 5.02 Å to its next like place, everywhere at once. PET-MAD relaxed 4 starting paths, and DFT 1 of them, with steps that the potential proposed. The barrier counts from the wall's own form, and a band can pass a monoclinic layer that lies lower than its images show. For those starts and steps, a rough term for long-range electric fields was added to the potential. All that was done again in r²SCAN and PBEsol, each from its own relaxed crystal. The values in LDA and HSE06 are single points on the main method's structures, stretched to each one's own lattice, which tend to agree better than separate relaxations would. Our DFT code's energies are on a 4×4×1 k-mesh through Γ, where the relaxations had it shifted, at a cutoff of 540 eV (510 in HSE06). Its search for lower electronic states was on for each of those points, which were closed shells, without spin. A real wall moves far more easily, by small nuclei and with the help of heat.", "numerical_checks": "In a few early wurtzites and PbTiO₃, VASP's wall energies and barriers on the same structures lay within 3% of these. In 19 walls a search three times as wide changed no energy by over 0.1%, and lowered no barrier by over 3.4 mJ/m² (7%). In short cells of 17 wurtzites and PbTiO₃ the RPA's wall energies lay 3 to 14% over r²SCAN's, and its barriers within 9%. In AgI, CuI and CuBr its energies were 25 to 290% higher, and its barriers up to 41%. In nine fluorites its energies lay within 3%, but for the Pbca wall's, which were about 10 mJ/m² (35 to 71%) lower, and its barriers were up to 54% higher. In longer cells GaN's values moved by under 1%, and the energy and barrier of PbTiO₃'s 90° wall by 1.5 and 11%.", "series": ["The 180° wall on (010), with the tetragonal pattern reversed and the polar layers in register, which is locally Pbca, moving so that the threefold oxygens pass through the cations' plane, into the next tetrahedron along c, in bulk HfO₂ that is strained across its polar axis, changing the strain along a"], "lab_check": "No measured wall energy, barrier or binding energy was found for HfO₂ or ZrO₂, so these values are unchecked. Of the first twelve 180° walls calculated in Hf₀.₅Zr₀.₅O₂, the main method's lowest is the one that is locally Pbca, which is the one that has been imaged (PMC8814215). That is a weak test, since earlier calculations agree. A preprint's line scans find more La at two of HfO₂'s walls than in the domains (arXiv:2603.15041), and our mark, set beforehand, was that La paired with a vacancy binds by over 0.05 eV at more than half of the walls. It does so at four of the six that were calculated, one of them by only 0.07 eV, and the other two give no binding, since the vacancy hops. That too is weak, as it tests only a sign, and our rule for telling a hop was settled after those runs.", "doubts": ["Some of these results are doubtful; see the notes after them."], "wall_energy_mJ_per_m2": {"r²SCAN+rVV10": -59.8, "r²SCAN": -52.4, "PBEsol": -50.2, "LDA": -53.5, "HSE06": -46.3}, "barrier_to_one_step_mJ_per_m2": {"r²SCAN+rVV10": 251.1, "r²SCAN": 254.8, "PBEsol": 244.4, "LDA": 268.3, "HSE06": 279.2}, "agreement": "The methods agree on the sign of the wall's energy, and span 23% of the largest value. The methods agree on the sign of the barrier, and span 12% of the largest value.", "frame": "The wall lies in the xy plane, with the domain A above it and B below, and a step moves it upwards, so that B grows. From the non-polar parent, A's cations are shifted against its anions towards +x, and B's towards −x, and at a 90° wall both towards +z as well. A row is a line of atoms along x.", "in_r²SCAN+rVV10": {"single_domain": {"lattice_Å": {"a": 5.074, "b": 5.018, "c": 5.092}, "tensile_stress_GPa": {"a": -12.3, "b": -4.1, "c": 0.0}, "change_of_polarisation_as_the_wall_passes_by_Berry_phases_µC_per_cm2": 135.3}, "expansion_across_the_wall_pm": -2, "offset_of_A's_cation_lattice_from_B's_along_x_and_y_pm": [-8, 0], "rows_across_the_wall": {"columns": "element, height above the wall (Å), shift along x (Å) from the middle of its four cations in the cubic parent", "rows": ["O -7.5 0.579", "O -7.5 0.581", "O -5.0 0.007", "O -5.0 0.006", "O -2.5 0.598", "O -2.5 0.608", "O 0.0 0.014", "O 0.0 -0.015", "O 2.5 -0.608", "O 2.5 -0.598", "O 5.0 -0.006", "O 5.0 -0.006", "O 7.5 -0.582", "O 7.5 -0.579"]}, "bonds_and_charges": {"about": "An ion's neighbours are the counter-ions within 1.27 times the mean of its three shortest bonds.", "in_a_domain": {"O": {"least_and_most_Bader_charge": [-1.37, -1.36]}, "Hf": {"ions_by_number_of_neighbours": {"7": 4}, "shortest_mean_longest_bond_Å": [2.023, 2.129, 2.211], "least_and_most_Bader_charge": [2.73, 2.73]}}, "within_2.9_Å_of_the_wall": {"O": {"least_and_most_Bader_charge": [-1.37, -1.36]}, "Hf": {"ions_by_number_of_neighbours": {"7": 4}, "shortest_mean_longest_bond_Å": [2.023, 2.127, 2.201], "least_and_most_Bader_charge": [2.73, 2.73]}}, "the_same_at_the_top_of_the_step": {"Hf": {"ions_by_number_of_neighbours": {"6": 2, "7": 4}, "shortest_mean_longest_bond_Å": [1.995, 2.117, 2.205], "least_and_most_Bader_charge": [2.71, 2.73]}, "O": {"least_and_most_Bader_charge": [-1.37, -1.35]}}}, "step": {"wall's_area_in_the_cell_Å2": 25.8, "images'_energies_meV": [0, 8, 66, 271, 405, 25, 405, 274, 71, 8, 0], "share_of_the_step's_dipole_by_formal_charges": [0.0, 0.01, 0.05, 0.15, 0.27, 0.5, 0.73, 0.85, 0.95, 0.99, 1.0], "furthest_move": "O, by 1.24 Å", "order": "The cell's 2 moving rows go partly out of step.", "field_that_would_tilt_every_image_below_the_start_to_first_order_MV_per_cm": 16.0}}, "in_r²SCAN": {"lattice_Å": {"a": 5.089, "b": 5.03, "c": 5.105}, "tensile_stress_GPa": {"a": -12.0, "b": -3.9, "c": 0.0}, "change_of_polarisation_as_the_wall_passes_by_Berry_phases_µC_per_cm2": 136.6}, "in_PBEsol": {"lattice_Å": {"a": 5.071, "b": 5.018, "c": 5.092}, "tensile_stress_GPa": {"a": -11.7, "b": -3.9, "c": 0.0}, "change_of_polarisation_as_the_wall_passes_by_Berry_phases_µC_per_cm2": 134.9}, "band_edges": {"about": "On the k-mesh, with the potentials lined up in the middles of the domains.", "r²SCAN+rVV10": {"gap_of_a_single_domain_eV": 4.926, "gap_of_the_cell_with_walls_eV": 4.847, "shifts_of_its_valence_and_conduction_edges_eV": [-0.02, -0.1]}, "HSE06": {"gap_of_a_single_domain_eV": 6.069, "gap_of_the_cell_with_walls_eV": 5.99, "shifts_of_its_valence_and_conduction_edges_eV": [-0.02, -0.1]}}, "structure_in_r²SCAN+rVV10": {"about": "The atoms within 5.5 Å of the plane where the domains were joined, in Å.", "cell": [[5.092, 0.0, 0.0], [0.0, 5.074, 0.0], [-0.003, 0.001, 55.146]], "atoms": ["O 1.320 1.318 -4.792", "O 3.867 1.218 -4.792", "O 1.319 3.857 -5.223", "O 3.865 3.753 -5.222", "Hf 0.042 2.700 -3.843", "Hf 2.588 -0.165 -3.843", "O -0.641 1.901 -2.107", "O 1.905 0.635 -2.108", "O -0.630 4.435 -2.892", "O 1.916 3.175 -2.892", "Hf 0.026 0.169 -1.156", "Hf 2.572 2.368 -1.156", "O 1.289 1.322 0.227", "O 3.835 1.214 0.227", "O 1.260 3.750 -0.229", "O 3.806 3.860 -0.229", "Hf -0.023 2.705 1.155", "Hf 2.523 -0.169 1.155", "O 0.636 1.898 2.890", "O 3.181 0.638 2.890", "O 0.644 4.439 2.106", "O 3.191 3.172 2.106", "Hf -0.037 0.163 3.842", "Hf 2.509 2.373 3.842", "O 1.232 1.217 5.221", "O 3.778 1.320 5.220", "O 1.231 3.756 4.790", "O 3.777 3.855 4.790"]}, "notes_on_the_results": {"doubts": ["In r²SCAN: The band passes a form that lies at least 28 meV below both its ends (6% of its height), which the values leave out."]}, "run_times": ["r²SCAN+rVV10 relaxation of the unit cell in our DFT code, with starts or steps proposed by the learned potential PET-MAD, and its Berry phases, 2 runs (12 atoms): 73 to 250 s each on 8 vCPUs (AMD EPYC, Intel Xeon).", "r²SCAN+rVV10 relaxations and elastic bands of a clean wall in our DFT code, with starts or steps proposed by the learned potential PET-MAD and a rough term for long-range fields (132 atoms): 5,169 s on 16 vCPUs (Intel Xeon).", "r²SCAN+rVV10 single points in our DFT code, with a search for lower electronic states (132 atoms): 823 s on 16 vCPUs (AMD EPYC).", "LDA relaxation of the unit cell in our DFT code, with starts or steps proposed by the learned potential PET-MAD, and its Berry phases, 2 runs (12 atoms): 55 to 167 s each on 8 vCPUs (AMD EPYC, Intel Xeon).", "LDA single points in our DFT code, with a search for lower electronic states (132 atoms): 205 s on 16 vCPUs (AMD EPYC).", "HSE06 relaxation of the unit cell in our DFT code, with starts or steps proposed by the learned potential PET-MAD, 2 runs (12 atoms): 63 to 138 s each on 8 vCPUs (AMD EPYC, Intel Xeon).", "HSE06 single points in our DFT code, with a search for lower electronic states (132 atoms): 13,249 s on 32 vCPUs (Intel Xeon).", "r²SCAN relaxation of the unit cell in our DFT code, with starts or steps proposed by the learned potential PET-MAD, and its Berry phases, 2 runs (12 atoms): 61 to 193 s each on 8 vCPUs (AMD EPYC, Intel Xeon).", "r²SCAN relaxations and elastic bands of a clean wall in our DFT code, with starts or steps proposed by the learned potential PET-MAD and a rough term for long-range fields (132 atoms): 4,403 s on 16 vCPUs (AMD EPYC).", "r²SCAN single points in our DFT code, with a search for lower electronic states (132 atoms): 1,261 s on 16 vCPUs (Intel Xeon).", "PBEsol relaxation of the unit cell in our DFT code, with starts or steps proposed by the learned potential PET-MAD, and its Berry phases, 2 runs (12 atoms): 63 to 223 s each on 8 vCPUs (AMD EPYC, Intel Xeon).", "PBEsol relaxations and elastic bands of a clean wall in our DFT code, with starts or steps proposed by the learned potential PET-MAD and a rough term for long-range fields (132 atoms): 11,026 s on 16 vCPUs (Intel Xeon).", "PBEsol single points in our DFT code, with a search for lower electronic states (132 atoms): 277 s on 16 vCPUs (AMD EPYC)."]}